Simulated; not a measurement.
{"formula": "SrNdAgSe2S", "space_group": "Cmcm", "property": "band gap", "method": {"name": "HSE06, without phonons or spin–orbit coupling", "program": "our DFT code", "known_error": "In our tests on 80 compounds of Cu or Ag, HSE06 missed the measured gap by 0.35 eV on average, and was usually too narrow."}, "notes": ["Real 4f levels can lie within the gap, and absorb light below it.", "Coordinates of k are in the reciprocal axes of the conventional cell.", "The remaining notes are on the crystal's structure and ground state.", "Nd is calculated as trivalent, with its 4f electrons held in the core, so their moment and levels are left out. Its PAW file is pslibrary's, regenerated with an added f projector that was set by agreement with VASP."], "structure": {"cell": {"a": 4.199, "b": 13.637, "c": 10.586}, "sites": [["Ag", "4c", 0, 0.4766, 0.25], ["Sr", "4c", 0, 0.7427, 0.25], ["Nd", "4a", 0, 0, 0], ["Se", "8f", 0, 0.3531, 0.0608], ["S", "4c", 0, 0.0853, 0.25]], "relaxed_in": "r²SCAN+rVV10", "starting_structure": "a calculated one from the Open Quantum Materials Database"}, "values": {"band_gap_eV": 2.09, "gap_type": "indirect", "valence_top_at": "Γ", "conduction_bottom_at": "zone-boundary point k = (0, 1, 0)", "least_direct_gap_eV": 2.51, "least_direct_gap_at": "zone-boundary point k = (0, 1, 0)"}, "ground_state": {"method": "r²SCAN+rVV10", "program": "our DFT code", "energy_above_hull_meV_per_atom": 11, "band_gap_eV": 1.64, "magnetic_order_without_4f_moments": "none"}, "run_times": {"this_property": ["Our DFT code, HSE06 single point with band energies (12 atoms, 48 k-points, bands at 2 k-points): 3.3 min on 16 vCPUs (Intel Xeon)."]}}